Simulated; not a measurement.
{"formula": "AcNp2O8", "space_group": "Cm", "property": "magnetic ordering temperature, exchange couplings and magnons", "method": {"name": "r²SCAN+U (U = 1 eV on Np) fit to collinear orders' energies, with a classical Monte Carlo", "program": "The DFT code and UppASD 6.0.2", "known_error": "Our tests had too few crystals with such spins to give its error."}, "notes": ["These values belong to the calculated collinear order, which may well not be the real one, and another order would have others.", "The couplings are from the energies of collinear orders, with the relaxed crystal held. 10 runs were made, in cells of up to 22 atoms. The k-meshes have 27 to 36 points.", "The Curie–Weiss temperature is much rougher than an ordering temperature, and can have the wrong sign where couplings compete.", "With the same couplings, quantum spins S would have mean-field and Curie–Weiss temperatures (S + 1)/S times as large as these classical ones.", "With a U the couplings and magnons may still be too strong. Classical spins order too low, which can hide that in the temperature.", "An element's sites are numbered as they come in the structure.", "The remaining notes are on the crystal's structure and ground state.", "The ground state's moments on neptunium are the spins alone, without the orbital moments that spin–orbit coupling brings. The real moments on neptunium, and their order, may be quite different, or they may vanish.", "With spin–orbit coupling a gap in r²SCAN+U is usually too narrow, so it needn't be nearer the real one than the gap without.", "r²SCAN+U can choose the wrong magnetic order, or give one to a crystal that really has none.", "With a U, an order of the f orbitals can distort a crystal far more than it really does."], "caution": "The crystal's structure or ground state is in some doubt; see the notes after the results.", "structure": {"cell": {"a": 10.252, "b": 7.762, "c": 4.487, "beta": 99.15}, "sites": [["Ac", "2a", 0, 0, 0], ["Np", "2a", 0.3618, 0, 0.697], ["Np", "2a", 0.6328, 0, 0.2686], ["O", "2a", 0.1709, 0, 0.6647], ["O", "2a", 0.4166, 0, 0.2076], ["O", "2a", 0.5647, 0, 0.7528], ["O", "2a", 0.8296, 0, 0.2981], ["O", "4b", 0.125, 0.2607, 0.2436], ["O", "4b", 0.3667, 0.2353, 0.7199]], "relaxed_in": "r²SCAN+U (U = 1 eV on Np)", "starting_structure": "a calculated one from the Alexandria database"}, "values": {"curie_temperature_K": null}, "ground_state": {"method": "r²SCAN+U", "program": "dft", "energy_above_hull_meV_per_atom": 89, "magnetic_order": "ferromagnetic", "kind_of_order_is_decided_in_this_method": false}, "notes_on_the_results": {"notes": ["Because of the f moments of Np, none of the figures below is given as a value.", "They are fitted to E = −Σ J e·e over pairs of unit vectors, so a positive J favours parallel spins. There are 5 couplings, out to 9.0 Å, which take in those of longer bonds. The fit has no separate term for 2 bonds within that reach, the shortest at 8.29 Å, so their couplings are either missing or taken in by others. They have as many terms as there are energies, so nothing tests the fit. The spins are Np2 1.0 μB, by the orders' net moments. Spin–orbit coupling is left out, and the functional describes the f moments of Np badly, so what follows may be far from the truth. One of the orders lies 0.09 meV per spin below the calculated order.", "The chief couplings in meV, each with the first atom's number of such neighbours: Np2–Np2 −0.02 (2 at 4.49 Å), −0.01 (4 at 6.43 Å), 0.00 (4 at 7.36 Å), −0.01 (2 at 7.76 Å), 0.00 (4 at 8.97 Å).", "All of one atom's couplings add up to: Np2 −0.11 meV.", "Cooled in UppASD, the model ends in a spiral with a period of about 7.0 Å, 0.10 meV per spin below this order. In that state the Np2–Np2 pairs at 4.49 Å that are parallel in this order have a mean cosine of −1.00, and the Np2–Np2 pairs at 6.43 Å that are parallel in this order have a mean cosine of −0.60.", "In a classical Monte Carlo (UppASD) the cooled state orders at 0.16 K, against 0.30 K in mean field. That state isn't the collinear order that was calculated. The Curie–Weiss temperature is −0.44 K for these classical spins.", "The remaining notes are on the crystal's structure and ground state.", "The crystal's relaxation began in space group C2/m with 11 atoms in the primitive cell, and didn't keep that symmetry.", "The magnetic order is undecided, since the lowest states are too close to rank with confidence."]}, "run_times": {"this_property": ["r²SCAN+U single point, 6 runs (22 atoms, spin-polarised): from 3.0 min (30 k-points) to 4.3 min (3×3×3 k-mesh) on 4 vCPUs (Intel Xeon), summing to 22 min.", "r²SCAN+U single point, 4 runs (22 atoms, spin-polarised): from 69 s (36 k-points) to 2.2 min (30 k-points) on 16 vCPUs (Intel Xeon), summing to 6.7 min.", "UppASD, classical Heisenberg Monte Carlo temperature scan with the model's ground state (1 spin and 8 couplings per cell, supercells of some thousands of spins): 31 s on 16 vCPUs (Intel Xeon).", "Together these used 3.4 vCPU-hours."]}}